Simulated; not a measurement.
{"formula": "Hf4Cr2In5", "space_group": "P2/m", "property": "orbital make-up of the electronic states", "method": {"name": "r²SCAN, with Löwdin's projections of the states", "program": "our DFT code", "known_error": "In our tests on 61 crystals, our DFT code and VASP agreed within 0.05 eV on a centre and 1 point on a share nine times in ten, but another choice of orbitals often changes a share by 10 to 60% of itself, and typically moves a centre by 0.1 eV, or by 0.3 for an early metal's d and 0.7 for a metal's p."}, "notes": ["Our DFT code projects the states on free atoms' orbitals, made orthogonal by Löwdin's method, and our own script averages over energy, so counts and shares are approximate.", "A shell's centre is the mean energy of the middle 80% of its filled states, over all its element's atoms, and its marks are the means around their 10% and 90% points. Its count includes its share of the bonds, so a formally empty shell has one too.", "Energies are from the Fermi level, and states are counted down to −17 eV. A shell may have gaps between its marks, so its centre is a mean and needn't be a level. Weight in a distant band can pull a mark far out, and the centre too.", "Densities of states are of both spins, and are converged to about 5%, except beside narrow peaks and in dips. Those at the Fermi level are averaged over about 0.1 eV, so beside a steep edge they take in its tail.", "The rest of the states lies in shells that aren't named, such as most elements' outer s, or in no orbital, as between the atoms. Most metals' empty p shells aren't projected on, so their neighbours' counts and shares take in part of that weight.", "These states are calculated without spin–orbit coupling, which would split Hf 5d and In 5p.", "The remaining notes are on the crystal's structure and ground state.", "r²SCAN puts the magnetic metals Cr, Fe and Co too low in energy beside many of their compounds, so one that has been made can seem unstable, most of all where that element is among its competing phases.", "r²SCAN can give a metal moments that are too large, or that the real one lacks, and can choose the wrong order."], "values": {"filled_shells": {"Hf 5d": {"electrons_per_atom": 3.1, "centre_eV": -1.99, "lower_mark_eV": -4.9, "upper_mark_eV": -0.4}, "Cr 3d": {"electrons_per_atom": 5.0, "centre_eV": -1.99, "lower_mark_eV": -3.3, "upper_mark_eV": -0.7}, "In 5s": {"electrons_per_atom": 1.1, "centre_eV": -5.95, "lower_mark_eV": -8.6, "upper_mark_eV": -2.4}, "In 5p": {"electrons_per_atom": 2.2, "centre_eV": -3.0, "lower_mark_eV": -7.0, "upper_mark_eV": -0.7}}, "states_at_the_fermi_level_per_eV_per_atom": 0.35, "mean_states_per_eV_per_atom_in_ranges_from_the_fermi_level": {"−1.5 to 0 eV": 0.73, "−0.3 to 0 eV": 0.5, "0 to 0.3 eV": 0.35, "0 to 1.5 eV": 0.62}, "shares_at_the_fermi_level_percent": {"Hf 5d": 49, "In 5p": 22, "Cr 3d": 21, "In 5s": 2, "the rest": 5}, "states_at_the_fermi_level_per_eV_per_atom_of_its_element": {"Hf 5d": 0.48, "Cr 3d": 0.4, "In 5s": 0.016, "In 5p": 0.17}}, "structure": {"cell": {"a": 7.624, "b": 3.202, "c": 9.419, "beta": 94.31}, "sites": [["Hf", "2m", 0.2788, 0, 0.5633], ["Hf", "2m", 0.3142, 0, 0.1388], ["Cr", "2n", 0.425, 0.5, 0.3634], ["In", "1b", 0, 0.5, 0], ["In", "2n", 0.0477, 0.5, 0.3264], ["In", "2n", 0.3425, 0.5, 0.8562]], "relaxed_in": "r²SCAN", "starting_structure": "a calculated one from the Alexandria database"}, "ground_state": {"method": "r²SCAN", "program": "our DFT code", "energy_above_hull_meV_per_atom": 88, "magnetic_order": "ferromagnetic"}, "notes_on_the_results": {"notes": ["Within 1.5 eV of the Fermi level the density of states, per eV and atom and averaged over about 0.1 eV, is highest (1.01) at −1.45 eV. Within 1.5 eV of the Fermi level it is lowest (0.31) at +0.05 eV."]}, "run_times": {"this_property": ["Our DFT code, r²SCAN single point with density of states (11 atoms, 220 k-points, 1,260-point k-mesh for the density of states, spin-polarised): 2.2 min on 16 vCPUs (Intel Xeon)."]}}